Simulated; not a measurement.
{"formula": "Sn6PTe3Se2", "space_group": "C2/m", "property": "optical response and colour of a metal", "method": {"name": "r²SCAN+rVV10", "program": "dft", "known_error": "In our tests on 21 metals, its reflectance near 633 nm missed the measured one by 4 percentage points in the median, but by 19 to 28 in copper, TiN and AuAl₂, and in an earlier test by 38 in VN."}, "notes": ["The spectrum is that of independent particles, without local fields or spin–orbit coupling. The free electrons' damping isn't calculated, but taken as 0.1 eV. The transitions between bands are smeared by 0.1 eV, and their lifetimes, which would smooth peaks and dips, are left out.", "A reflectance is a flat surface's at normal incidence, and the colour is that of its mirror reflection in daylight. They and ε are means over polarisations. The film is free-standing and has that mean ε, and the sunlight is AM1.5G. The sphere is far smaller than the wavelength, and a value for a range is a mean over photon energy.", "The lowest plasmon is taken as the first energy at which ε₁ rises through zero with an ε₂ under 2, or under 5 if that zero is sharp. The strongest peak of energy loss can lie far higher. Over 8 eV ε₁ often grazes zero, so the plasmon can be many eV wide, and another zero could have counted. Its energy hasn't been tested against measurement."], "values": {"unscreened_plasma_energy_of_free_electrons_eV": 3.93, "least_unscreened_plasma_energy_over_polarisations_eV": 3.72, "polarisation_of_plasmon_and_onset": "in the direction in which the crystal conducts best", "lowest_plasmon_eV": 15.29, "interband_onset_eV": null, "reflectance_percent": {"450 nm": 68, "550 nm": 71, "633 nm": 72, "650 nm": 72}, "permittivity_at_633_nm": {"ε1": -13, "ε2": 53}, "interband_ε2": {"0.5 eV": 9.3, "0.75 eV": 3.9, "1 eV": 8.4, "1.25 eV": 26, "1.5 eV": 50, "2 eV": 49, "3 eV": 18, "5 eV": 3.7}, "plasmonic_quality_−ε1/ε2_at_633_nm": 0.24, "colour_CIELAB": {"L*": 87, "a*": 0, "b*": 2, "C*": 2}, "sunlight_absorbed_by_an_opaque_piece_percent": 36, "daylight_through_a_10_nm_film_percent": 10, "width_of_hyperbolic_range_eV": 0.0, "absorption_of_a_small_sphere_in_water_um2_per_um3": {"400 to 700 nm": 8.6, "700 to 1350 nm": 1.5}, "mean_interband_ε2_from_800_to_2500_nm": 18}, "structure": {"cell": {"a": 7.424, "b": 12.871, "c": 7.442, "beta": 109.32}, "sites": [["Sn", "4i", 0.24, 0, 0.7681], ["Sn", "8j", 0.2335, 0.1582, 0.2242], ["P", "2a", 0, 0, 0], ["Te", "2d", 0, 0.5, 0.5], ["Te", "4h", 0, 0.1683, 0.5], ["Se", "4g", 0, 0.3319, 0]], "relaxed_in": "r²SCAN+rVV10", "starting_structure": "a calculated one from the Alexandria database"}, "ground_state": {"method": "r²SCAN+rVV10", "program": "dft", "energy_above_hull_meV_per_atom": 46, "magnetic_order": "none"}, "notes_on_the_results": {"notes": ["The free electrons' plasma energy is 3.93 eV (4.2 at 27° from a, 3.9 at 46° from c and 3.7 along b). The plasmon is given for light polarised in the direction in which the crystal conducts best. That polarisation's ε₁ first rises through zero at 0.71 eV, but with an ε₂ of 8.1 that is too damped to count as a plasmon. The lowest zero that is sharp, or has little loss, is the plasmon at 15.29 eV.", "Up to 8 eV, the mean ε₂ of the transitions between bands has local peaks of 67 at 1.8 eV and 4.4 at 7.4 eV. For light polarised in the direction in which the crystal conducts best, the ε₂ of the transitions between bands is already over 1 at 0.3 eV, the lowest energy that is looked at, so no onset is given. A clear window, in which it stays under 1 just above the plasmon, is looked for only where the plasmon lies under 5 eV.", "Between 0.5 and 5 eV, a small sphere of it in water absorbs with its most prominent peak at 0.69 eV, where its cross-section for each volume is 7.3 μm² per μm³ and ε is −2.3 + 8.7i for the polarisation that absorbs most. By 5 eV that cross-section has risen further, to 145. The sphere's plasmon needs ε₁ near −3.5 and a small ε₂."]}, "run_times": {"this_property": ["r²SCAN+rVV10 single point with independent-particle optics (12 atoms, 192 k-points, 177 bands, k·p interpolation between the k-points): 92 s on 16 vCPUs (AMD EPYC)."]}}